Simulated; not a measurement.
{"formula": "Na2Au2ThTe4", "space_group": "C2/m", "property": "electric field gradients and quadrupole couplings", "method": {"name": "r²SCAN+rVV10", "program": "dft", "known_error": "These runs use's own PAW data, which differ from the ground state's."}, "notes": ["The gradients are for atoms at rest. Vzz is the tensor's principal value of largest size. A coupling is the size of eQVzz/h, for the isotope's tabulated quadrupole moment Q (Stone, IAEA, INDC(NDS)-0833, 2021). A site's number counts its element's sites in the structure's order.", "Spin–orbit coupling is left out, which can move the gradients at and beside Au, Th and Te. In our tests it moved some heavy elements' by next to nothing, and Bi's in Bi₂Se₃ by over half.", "We haven't compared a gradient at Th with measurement, so the known error doesn't cover it.", "The remaining notes are on the crystal's structure and ground state.", "Without spin–orbit coupling, a narrow gap in r²SCAN+rVV10 of a compound of Sb, Te, Hg or Tl can be too wide as well as too narrow."], "values": {"sites": {"Na": {"Vzz_1e21_V_per_m2": 0.27, "asymmetry": 0.09, "isotope": "23Na", "quadrupole_coupling_size_MHz": 0.672, "highest_NQR_line_MHz": 0.337}, "Au": {"Vzz_1e21_V_per_m2": 17.8, "asymmetry": 0.21, "Vzz_axis": "at 70° to its shortest bond (to Te)", "isotope": "197Au", "quadrupole_coupling_size_MHz": 235, "highest_NQR_line_MHz": 118}, "Th": {"Vzz_1e21_V_per_m2": 14.8, "asymmetry": 0.74, "isotope": "229Th", "quadrupole_coupling_size_MHz": 1114, "highest_NQR_line_MHz": 308}, "Te1": {"Vzz_1e21_V_per_m2": -30.7, "asymmetry": 0.3}, "Te2": {"Vzz_1e21_V_per_m2": 24.4, "asymmetry": 0.26}}}, "structure": {"cell": {"a": 15.516, "b": 4.397, "c": 8.19, "beta": 112.93}, "sites": [["Na", "4i", 0.1296, 0, 0.5805], ["Au", "4i", 0.3174, 0, 0.9759], ["Th", "2a", 0, 0, 0], ["Te", "4i", 0.2143, 0, 0.245], ["Te", "4i", 0.4863, 0, 0.2627]], "relaxed_in": "r²SCAN+rVV10", "starting_structure": "a calculated one from the Alexandria database"}, "ground_state": {"method": "r²SCAN+rVV10", "program": "dft", "energy_above_hull_meV_per_atom": 58, "magnetic_order": "none"}, "notes_on_the_results": {"notes": ["By Löwdin's projections in the DFT code, Au's d orbitals hold 9.77 electrons, and dxy + dx²−y² − (dxz + dyz)/2 − dz² is −0.01, with z along the axis of Vzz. These counts move charge from anions to cations, so they compare only between sites with like neighbours, and to about 0.03 electron. A positive imbalance makes Vzz more positive, but uneven p orbitals, which aren't counted, often outweigh it.", "The gradient at Au is less sure than the known error says. Those of linear gold(I) were 11 to 38% too small, and those of square-planar gold(III) up to 1.9 mm/s off, most of all where the measured one is near zero."]}, "run_times": {"this_property": ["r²SCAN+rVV10 single point with electric field gradients (9 atoms, 160 k-points): 23 s on 4 vCPUs (Intel Xeon).", "r²SCAN+rVV10 single point (9 atoms, 160 k-points): 32 s on 4 vCPUs (Intel Xeon).", "Together these used 3.7 vCPU-minutes."]}}